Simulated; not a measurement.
{"series": "on α-cristobalite SiO₂(101) with 4.9 single silanols per nm²: first InMe₃ binds at O–H and loses Me as CH₄; and in this step HY replaces the grafted group's Me with Y, releasing CH₄", "what_changes": "the molecule HY", "about": "These values are gathered from the members' own records, and the series may have further members that aren't given here. A pair of members is compared in the methods that have both. The methods disagree on it if two put it in opposite orders, each by more than any stated margin, and it's otherwise too close to tell if one is within that margin. Signs are counted likewise. A percentage is null where the mean size is within the margin. Agreement between methods doesn't show that they're right.", "quantities": [{"quantity": "the barrier from the lowest earlier minimum on the surface to the saddle, in eV", "methods_and_checks": [{"for": ["AcOH", "HCOOH", "H₂", "H₂S", "H₂Se", "MeNH₂", "MeOH", "Me₂NNH₂", "N₂H₄", "glycol", "iPrOH", "tBuOH"], "about": "Plane-wave PAW DFT on slabs in VASP 6.6.1, with no zero-point terms. A learned potential proposed the structures, r²SCAN+rVV10 converged them, and any other method is a single point on those. This sort of step missed our check against measurements. Against 4 measured apparent activation energies, of silanes with silica's OH and of water with Al–CH₃, with zero-point terms added, r²SCAN+rVV10 was off by 0.27 eV on average (31% of their mean size), and too low in 2. On the same structures the error was 0.26 eV (30%) in HSE06-D3(BJ), 0.28 eV (33%) in rev-vdW-DF2, 0.48 eV (56%) in RPBE. Of 5 differences over 0.3 eV between those cases, r²SCAN+rVV10 had the right sign in 3, and was off by 0.45 eV (55%) on average. One reference was measured in supercritical CO₂, and one is our slope through two measured rates. No barrier of a metal precursor, or on a nitride, was checked. As a rough test of energies, one molecule's ligand exchanges in r²SCAN+rVV10 released this share of a whole cycle's measured heat, which includes the film's condensation: 72% for Al₂O₃. These checks, and any counts of repeated searches, are from calculations in our DFT code, another code. On our DFT code's structures for 81 cases, VASP's barriers and energies differed from that code's by a mean 0.016 eV in r²SCAN+rVV10 (1.4% of their mean size), by 0.009 eV or less in HSE06-D3(BJ) and RPBE (under 1%), and by 0.031 eV in rev-vdW-DF2 (3%). In the 38 quickest of 64 cases that were repeated whole, r²SCAN+rVV10's values differed by a median 0.013 eV (1%). But three of those searches ended with another path or site, and had values up to fourfold, or 1.5 eV, apart. RPBE has no dispersion term, so can put a state that dispersion binds, as it does a large adsorbed molecule, far too high. The methods' agreement is therefore also counted without it. A value “on a cluster” is a hybrid's on the slab, corrected to the named method on a cluster that is cut from it, and so isn't independent of that hybrid's."}, {"for": ["H₂O₂"], "about": "Plane-wave PAW DFT on slabs in VASP 6.6.1, with no zero-point terms. A learned potential proposed the structures, r²SCAN+rVV10 converged them, and any other method is a single point on those. This sort of step missed our check against measurements. Against 4 measured apparent activation energies, of silanes with silica's OH and of water with Al–CH₃, with zero-point terms added, r²SCAN+rVV10 was off by 0.27 eV on average (31% of their mean size), and too low in 2. On the same structures the error was 0.26 eV (30%) in HSE06-D3(BJ), 0.28 eV (33%) in rev-vdW-DF2, 0.48 eV (56%) in RPBE. Of 5 differences over 0.3 eV between those cases, r²SCAN+rVV10 had the right sign in 3, and was off by 0.45 eV (55%) on average. One reference was measured in supercritical CO₂, and one is our slope through two measured rates. No barrier of a metal precursor, or on a nitride, was checked. As a rough test of energies, one molecule's ligand exchanges in r²SCAN+rVV10 released this share of a whole cycle's measured heat, which includes the film's condensation: 72% for Al₂O₃. These checks, and any counts of repeated searches, are from calculations in our DFT code, another code. On our DFT code's structures for 81 cases, VASP's barriers and energies differed from that code's by a mean 0.016 eV in r²SCAN+rVV10 (1.4% of their mean size), by 0.009 eV or less in HSE06-D3(BJ) and RPBE (under 1%), and by 0.031 eV in rev-vdW-DF2 (3%). In the 38 quickest of 64 cases that were repeated whole, r²SCAN+rVV10's values differed by a median 0.013 eV (1%). But three of those searches ended with another path or site, and had values up to fourfold, or 1.5 eV, apart. RPBE has no dispersion term, so can put a state that dispersion binds, as it does a large adsorbed molecule, far too high. The methods' agreement is therefore also counted without it."}], "members": [{"member": "AcOH", "r²SCAN+rVV10": 0.96, "HSE06-D3(BJ)": 0.98, "rev-vdW-DF2": 0.91, "RPBE": 0.9, "ωB97M-V on a cluster": 1.06}, {"member": "HCOOH", "r²SCAN+rVV10": 1.03, "HSE06-D3(BJ)": 1.06, "rev-vdW-DF2": 0.99, "RPBE": 0.89, "ωB97M-V on a cluster": 1.12}, {"member": "H₂", "r²SCAN+rVV10": 1.96, "CCSD(T) on a cluster": 2.22, "HSE06-D3(BJ)": 1.99, "rev-vdW-DF2": 2.02, "RPBE": 2.01, "ωB97M-V on a cluster": 2.15}, {"member": "H₂O₂", "r²SCAN+rVV10": 0.86, "HSE06-D3(BJ)": 0.99, "rev-vdW-DF2": 0.84, "RPBE": 0.97}, {"member": "H₂S", "r²SCAN+rVV10": 0.87, "CCSD(T) on a cluster": 1.14, "HSE06-D3(BJ)": 0.89, "rev-vdW-DF2": 0.91, "RPBE": 0.94, "ωB97M-V on a cluster": 1.06}, {"member": "H₂Se", "r²SCAN+rVV10": 0.69, "CCSD(T) on a cluster": 0.94, "HSE06-D3(BJ)": 0.73, "rev-vdW-DF2": 0.77, "RPBE": 0.84, "ωB97M-V on a cluster": 0.87}, {"member": "MeNH₂", "r²SCAN+rVV10": 1.13, "CCSD(T) on a cluster": 1.4, "HSE06-D3(BJ)": 1.29, "rev-vdW-DF2": 1.17, "RPBE": 1.26, "ωB97M-V on a cluster": 1.34}, {"member": "MeOH", "r²SCAN+rVV10": 1.12, "CCSD(T) on a cluster": 1.33, "HSE06-D3(BJ)": 1.27, "rev-vdW-DF2": 1.15, "RPBE": 1.23, "ωB97M-V on a cluster": 1.27}, {"member": "Me₂NNH₂", "note": "Its own record lists a doubt.", "r²SCAN+rVV10": 1.23, "HSE06-D3(BJ)": 1.39, "rev-vdW-DF2": 1.29, "RPBE": 1.27, "ωB97M-V on a cluster": 1.44}, {"member": "N₂H₄", "note": "Its value was withheld."}, {"member": "glycol", "r²SCAN+rVV10": 1.07, "HSE06-D3(BJ)": 1.23, "rev-vdW-DF2": 1.15, "RPBE": 1.36, "ωB97M-V on a cluster": 1.28}, {"member": "iPrOH", "r²SCAN+rVV10": 1.12, "HSE06-D3(BJ)": 1.29, "rev-vdW-DF2": 1.16, "RPBE": 1.25, "ωB97M-V on a cluster": 1.28}, {"member": "tBuOH", "r²SCAN+rVV10": 1.21, "HSE06-D3(BJ)": 1.37, "rev-vdW-DF2": 1.25, "RPBE": 1.35, "ωB97M-V on a cluster": 1.36}], "agreement": {"margin": 0.03, "all methods but RPBE and ωB97M-V on a cluster and CCSD(T) on a cluster": {"on_each_member's_sign": {"agree": 12, "disagree": 0}, "on_each_pair's_order": {"agree": 56, "disagree": 1, "too_close_to_tell": 9}}, "all methods": {"on_each_member's_sign": {"agree": 12, "disagree": 0}, "on_each_pair's_order": {"agree": 48, "disagree": 10, "too_close_to_tell": 8}}, "HSE06-D3(BJ) against r²SCAN+rVV10": {"on_each_member's_sign": {"agree": 12, "disagree": 0}, "on_each_pair's_order": {"agree": 60, "disagree": 0, "too_close_to_tell": 6}, "mean_difference": 0.102, "mean_absolute_difference_as_percent_of_the_mean_size": 9.3, "mean_absolute_difference_in_changes_between_members_as_percent_of_their_mean_size": 23.3}, "rev-vdW-DF2 against r²SCAN+rVV10": {"on_each_member's_sign": {"agree": 12, "disagree": 0}, "on_each_pair's_order": {"agree": 57, "disagree": 0, "too_close_to_tell": 9}, "mean_difference": 0.03, "mean_absolute_difference_as_percent_of_the_mean_size": 4.4, "mean_absolute_difference_in_changes_between_members_as_percent_of_their_mean_size": 15.4}, "RPBE against r²SCAN+rVV10": {"on_each_member's_sign": {"agree": 12, "disagree": 0}, "on_each_pair's_order": {"agree": 49, "disagree": 8, "too_close_to_tell": 9}, "mean_difference": 0.085, "mean_absolute_difference_as_percent_of_the_mean_size": 10.7, "mean_absolute_difference_in_changes_between_members_as_percent_of_their_mean_size": 37.9}, "ωB97M-V on a cluster against r²SCAN+rVV10": {"on_each_member's_sign": {"agree": 11, "disagree": 0}, "on_each_pair's_order": {"agree": 47, "disagree": 0, "too_close_to_tell": 8}, "mean_difference": 0.167, "mean_absolute_difference_as_percent_of_the_mean_size": 14.9, "mean_absolute_difference_in_changes_between_members_as_percent_of_their_mean_size": 15.1}, "CCSD(T) on a cluster against r²SCAN+rVV10": {"on_each_member's_sign": {"agree": 5, "disagree": 0}, "on_each_pair's_order": {"agree": 9, "disagree": 0, "too_close_to_tell": 1}, "mean_difference": 0.252, "mean_absolute_difference_as_percent_of_the_mean_size": 21.8, "mean_absolute_difference_in_changes_between_members_as_percent_of_their_mean_size": 5.0}}}, {"quantity": "the largest rise on the whole way from the reactants to the products, any desorption included, in eV", "methods_and_checks": [{"for": ["AcOH", "HCOOH", "H₂", "H₂S", "H₂Se", "MeNH₂", "MeOH", "Me₂NNH₂", "N₂H₄", "glycol", "iPrOH", "tBuOH"], "about": "Plane-wave PAW DFT on slabs in VASP 6.6.1, with no zero-point terms. A learned potential proposed the structures, r²SCAN+rVV10 converged them, and any other method is a single point on those. This sort of step missed our check against measurements. Against 4 measured apparent activation energies, of silanes with silica's OH and of water with Al–CH₃, with zero-point terms added, r²SCAN+rVV10 was off by 0.27 eV on average (31% of their mean size), and too low in 2. On the same structures the error was 0.26 eV (30%) in HSE06-D3(BJ), 0.28 eV (33%) in rev-vdW-DF2, 0.48 eV (56%) in RPBE. Of 5 differences over 0.3 eV between those cases, r²SCAN+rVV10 had the right sign in 3, and was off by 0.45 eV (55%) on average. One reference was measured in supercritical CO₂, and one is our slope through two measured rates. No barrier of a metal precursor, or on a nitride, was checked. As a rough test of energies, one molecule's ligand exchanges in r²SCAN+rVV10 released this share of a whole cycle's measured heat, which includes the film's condensation: 72% for Al₂O₃. These checks, and any counts of repeated searches, are from calculations in our DFT code, another code. On our DFT code's structures for 81 cases, VASP's barriers and energies differed from that code's by a mean 0.016 eV in r²SCAN+rVV10 (1.4% of their mean size), by 0.009 eV or less in HSE06-D3(BJ) and RPBE (under 1%), and by 0.031 eV in rev-vdW-DF2 (3%). In the 38 quickest of 64 cases that were repeated whole, r²SCAN+rVV10's values differed by a median 0.013 eV (1%). But three of those searches ended with another path or site, and had values up to fourfold, or 1.5 eV, apart. RPBE has no dispersion term, so can put a state that dispersion binds, as it does a large adsorbed molecule, far too high. The methods' agreement is therefore also counted without it. A value “on a cluster” is a hybrid's on the slab, corrected to the named method on a cluster that is cut from it, and so isn't independent of that hybrid's."}, {"for": ["H₂O₂"], "about": "Plane-wave PAW DFT on slabs in VASP 6.6.1, with no zero-point terms. A learned potential proposed the structures, r²SCAN+rVV10 converged them, and any other method is a single point on those. This sort of step missed our check against measurements. Against 4 measured apparent activation energies, of silanes with silica's OH and of water with Al–CH₃, with zero-point terms added, r²SCAN+rVV10 was off by 0.27 eV on average (31% of their mean size), and too low in 2. On the same structures the error was 0.26 eV (30%) in HSE06-D3(BJ), 0.28 eV (33%) in rev-vdW-DF2, 0.48 eV (56%) in RPBE. Of 5 differences over 0.3 eV between those cases, r²SCAN+rVV10 had the right sign in 3, and was off by 0.45 eV (55%) on average. One reference was measured in supercritical CO₂, and one is our slope through two measured rates. No barrier of a metal precursor, or on a nitride, was checked. As a rough test of energies, one molecule's ligand exchanges in r²SCAN+rVV10 released this share of a whole cycle's measured heat, which includes the film's condensation: 72% for Al₂O₃. These checks, and any counts of repeated searches, are from calculations in our DFT code, another code. On our DFT code's structures for 81 cases, VASP's barriers and energies differed from that code's by a mean 0.016 eV in r²SCAN+rVV10 (1.4% of their mean size), by 0.009 eV or less in HSE06-D3(BJ) and RPBE (under 1%), and by 0.031 eV in rev-vdW-DF2 (3%). In the 38 quickest of 64 cases that were repeated whole, r²SCAN+rVV10's values differed by a median 0.013 eV (1%). But three of those searches ended with another path or site, and had values up to fourfold, or 1.5 eV, apart. RPBE has no dispersion term, so can put a state that dispersion binds, as it does a large adsorbed molecule, far too high. The methods' agreement is therefore also counted without it."}], "members": [{"member": "AcOH", "r²SCAN+rVV10": 0.96, "HSE06-D3(BJ)": 0.98, "rev-vdW-DF2": 0.91, "RPBE": 0.9, "ωB97M-V on a cluster": 1.06}, {"member": "HCOOH", "r²SCAN+rVV10": 1.03, "HSE06-D3(BJ)": 1.06, "rev-vdW-DF2": 0.99, "RPBE": 0.89, "ωB97M-V on a cluster": 1.12}, {"member": "H₂", "r²SCAN+rVV10": 1.96, "CCSD(T) on a cluster": 2.22, "HSE06-D3(BJ)": 1.99, "rev-vdW-DF2": 2.02, "RPBE": 2.01, "ωB97M-V on a cluster": 2.15}, {"member": "H₂O₂", "r²SCAN+rVV10": 0.86, "HSE06-D3(BJ)": 0.99, "rev-vdW-DF2": 0.84, "RPBE": 0.97}, {"member": "H₂S", "r²SCAN+rVV10": 0.87, "CCSD(T) on a cluster": 1.14, "HSE06-D3(BJ)": 0.89, "rev-vdW-DF2": 0.91, "RPBE": 0.94, "ωB97M-V on a cluster": 1.06}, {"member": "H₂Se", "r²SCAN+rVV10": 0.69, "CCSD(T) on a cluster": 0.94, "HSE06-D3(BJ)": 0.73, "rev-vdW-DF2": 0.77, "RPBE": 0.84, "ωB97M-V on a cluster": 0.87}, {"member": "MeNH₂", "r²SCAN+rVV10": 1.13, "CCSD(T) on a cluster": 1.4, "HSE06-D3(BJ)": 1.29, "rev-vdW-DF2": 1.17, "RPBE": 1.26, "ωB97M-V on a cluster": 1.34}, {"member": "MeOH", "r²SCAN+rVV10": 1.12, "CCSD(T) on a cluster": 1.33, "HSE06-D3(BJ)": 1.27, "rev-vdW-DF2": 1.15, "RPBE": 1.23, "ωB97M-V on a cluster": 1.27}, {"member": "Me₂NNH₂", "note": "Its own record lists a doubt.", "r²SCAN+rVV10": 1.23, "HSE06-D3(BJ)": 1.39, "rev-vdW-DF2": 1.29, "RPBE": 1.27, "ωB97M-V on a cluster": 1.44}, {"member": "N₂H₄", "note": "Its value was withheld."}, {"member": "glycol", "r²SCAN+rVV10": 1.07, "HSE06-D3(BJ)": 1.23, "rev-vdW-DF2": 1.15, "RPBE": 1.36, "ωB97M-V on a cluster": 1.28}, {"member": "iPrOH", "r²SCAN+rVV10": 1.12, "HSE06-D3(BJ)": 1.29, "rev-vdW-DF2": 1.16, "RPBE": 1.25, "ωB97M-V on a cluster": 1.28}, {"member": "tBuOH", "r²SCAN+rVV10": 1.21, "HSE06-D3(BJ)": 1.37, "rev-vdW-DF2": 1.25, "RPBE": 1.35, "ωB97M-V on a cluster": 1.36}], "agreement": {"margin": 0.03, "all methods but RPBE and ωB97M-V on a cluster and CCSD(T) on a cluster": {"on_each_member's_sign": {"agree": 12, "disagree": 0}, "on_each_pair's_order": {"agree": 56, "disagree": 1, "too_close_to_tell": 9}}, "all methods": {"on_each_member's_sign": {"agree": 12, "disagree": 0}, "on_each_pair's_order": {"agree": 48, "disagree": 10, "too_close_to_tell": 8}}, "HSE06-D3(BJ) against r²SCAN+rVV10": {"on_each_member's_sign": {"agree": 12, "disagree": 0}, "on_each_pair's_order": {"agree": 60, "disagree": 0, "too_close_to_tell": 6}, "mean_difference": 0.102, "mean_absolute_difference_as_percent_of_the_mean_size": 9.3, "mean_absolute_difference_in_changes_between_members_as_percent_of_their_mean_size": 23.3}, "rev-vdW-DF2 against r²SCAN+rVV10": {"on_each_member's_sign": {"agree": 12, "disagree": 0}, "on_each_pair's_order": {"agree": 57, "disagree": 0, "too_close_to_tell": 9}, "mean_difference": 0.03, "mean_absolute_difference_as_percent_of_the_mean_size": 4.4, "mean_absolute_difference_in_changes_between_members_as_percent_of_their_mean_size": 15.4}, "RPBE against r²SCAN+rVV10": {"on_each_member's_sign": {"agree": 12, "disagree": 0}, "on_each_pair's_order": {"agree": 49, "disagree": 8, "too_close_to_tell": 9}, "mean_difference": 0.085, "mean_absolute_difference_as_percent_of_the_mean_size": 10.7, "mean_absolute_difference_in_changes_between_members_as_percent_of_their_mean_size": 37.9}, "ωB97M-V on a cluster against r²SCAN+rVV10": {"on_each_member's_sign": {"agree": 11, "disagree": 0}, "on_each_pair's_order": {"agree": 47, "disagree": 0, "too_close_to_tell": 8}, "mean_difference": 0.167, "mean_absolute_difference_as_percent_of_the_mean_size": 14.9, "mean_absolute_difference_in_changes_between_members_as_percent_of_their_mean_size": 15.1}, "CCSD(T) on a cluster against r²SCAN+rVV10": {"on_each_member's_sign": {"agree": 5, "disagree": 0}, "on_each_pair's_order": {"agree": 9, "disagree": 0, "too_close_to_tell": 1}, "mean_difference": 0.252, "mean_absolute_difference_as_percent_of_the_mean_size": 21.8, "mean_absolute_difference_in_changes_between_members_as_percent_of_their_mean_size": 5.0}}}, {"quantity": "the saddle's energy from the gas, in eV", "methods_and_checks": [{"for": ["AcOH", "HCOOH", "H₂", "H₂S", "H₂Se", "MeNH₂", "MeOH", "Me₂NNH₂", "N₂H₄", "glycol", "iPrOH", "tBuOH"], "about": "Plane-wave PAW DFT on slabs in VASP 6.6.1, with no zero-point terms. A learned potential proposed the structures, r²SCAN+rVV10 converged them, and any other method is a single point on those. This sort of step missed our check against measurements. Against 4 measured apparent activation energies, of silanes with silica's OH and of water with Al–CH₃, with zero-point terms added, r²SCAN+rVV10 was off by 0.27 eV on average (31% of their mean size), and too low in 2. On the same structures the error was 0.26 eV (30%) in HSE06-D3(BJ), 0.28 eV (33%) in rev-vdW-DF2, 0.48 eV (56%) in RPBE. Of 5 differences over 0.3 eV between those cases, r²SCAN+rVV10 had the right sign in 3, and was off by 0.45 eV (55%) on average. One reference was measured in supercritical CO₂, and one is our slope through two measured rates. No barrier of a metal precursor, or on a nitride, was checked. As a rough test of energies, one molecule's ligand exchanges in r²SCAN+rVV10 released this share of a whole cycle's measured heat, which includes the film's condensation: 72% for Al₂O₃. These checks, and any counts of repeated searches, are from calculations in our DFT code, another code. On our DFT code's structures for 81 cases, VASP's barriers and energies differed from that code's by a mean 0.016 eV in r²SCAN+rVV10 (1.4% of their mean size), by 0.009 eV or less in HSE06-D3(BJ) and RPBE (under 1%), and by 0.031 eV in rev-vdW-DF2 (3%). In the 38 quickest of 64 cases that were repeated whole, r²SCAN+rVV10's values differed by a median 0.013 eV (1%). But three of those searches ended with another path or site, and had values up to fourfold, or 1.5 eV, apart. RPBE has no dispersion term, so can put a state that dispersion binds, as it does a large adsorbed molecule, far too high. The methods' agreement is therefore also counted without it. A value “on a cluster” is a hybrid's on the slab, corrected to the named method on a cluster that is cut from it, and so isn't independent of that hybrid's."}, {"for": ["H₂O₂"], "about": "Plane-wave PAW DFT on slabs in VASP 6.6.1, with no zero-point terms. A learned potential proposed the structures, r²SCAN+rVV10 converged them, and any other method is a single point on those. This sort of step missed our check against measurements. Against 4 measured apparent activation energies, of silanes with silica's OH and of water with Al–CH₃, with zero-point terms added, r²SCAN+rVV10 was off by 0.27 eV on average (31% of their mean size), and too low in 2. On the same structures the error was 0.26 eV (30%) in HSE06-D3(BJ), 0.28 eV (33%) in rev-vdW-DF2, 0.48 eV (56%) in RPBE. Of 5 differences over 0.3 eV between those cases, r²SCAN+rVV10 had the right sign in 3, and was off by 0.45 eV (55%) on average. One reference was measured in supercritical CO₂, and one is our slope through two measured rates. No barrier of a metal precursor, or on a nitride, was checked. As a rough test of energies, one molecule's ligand exchanges in r²SCAN+rVV10 released this share of a whole cycle's measured heat, which includes the film's condensation: 72% for Al₂O₃. These checks, and any counts of repeated searches, are from calculations in our DFT code, another code. On our DFT code's structures for 81 cases, VASP's barriers and energies differed from that code's by a mean 0.016 eV in r²SCAN+rVV10 (1.4% of their mean size), by 0.009 eV or less in HSE06-D3(BJ) and RPBE (under 1%), and by 0.031 eV in rev-vdW-DF2 (3%). In the 38 quickest of 64 cases that were repeated whole, r²SCAN+rVV10's values differed by a median 0.013 eV (1%). But three of those searches ended with another path or site, and had values up to fourfold, or 1.5 eV, apart. RPBE has no dispersion term, so can put a state that dispersion binds, as it does a large adsorbed molecule, far too high. The methods' agreement is therefore also counted without it."}], "members": [{"member": "AcOH", "r²SCAN+rVV10": -0.18, "HSE06-D3(BJ)": -0.08, "rev-vdW-DF2": -0.07, "RPBE": 0.43, "ωB97M-V on a cluster": 0.01}, {"member": "HCOOH", "r²SCAN+rVV10": -0.05, "HSE06-D3(BJ)": 0.07, "rev-vdW-DF2": 0.06, "RPBE": 0.44, "ωB97M-V on a cluster": 0.15}, {"member": "H₂", "r²SCAN+rVV10": 1.9, "CCSD(T) on a cluster": 2.16, "HSE06-D3(BJ)": 1.92, "rev-vdW-DF2": 1.96, "RPBE": 2.02, "ωB97M-V on a cluster": 2.08}, {"member": "H₂O₂", "r²SCAN+rVV10": -0.08, "HSE06-D3(BJ)": 0.17, "rev-vdW-DF2": 0.04, "RPBE": 0.63}, {"member": "H₂S", "r²SCAN+rVV10": 0.41, "CCSD(T) on a cluster": 0.71, "HSE06-D3(BJ)": 0.42, "rev-vdW-DF2": 0.5, "RPBE": 0.88, "ωB97M-V on a cluster": 0.63}, {"member": "H₂Se", "r²SCAN+rVV10": 0.27, "CCSD(T) on a cluster": 0.51, "HSE06-D3(BJ)": 0.23, "rev-vdW-DF2": 0.35, "RPBE": 0.75, "ωB97M-V on a cluster": 0.43}, {"member": "MeNH₂", "r²SCAN+rVV10": 0.08, "CCSD(T) on a cluster": 0.34, "HSE06-D3(BJ)": 0.22, "rev-vdW-DF2": 0.18, "RPBE": 0.65, "ωB97M-V on a cluster": 0.3}, {"member": "MeOH", "r²SCAN+rVV10": 0.18, "CCSD(T) on a cluster": 0.47, "HSE06-D3(BJ)": 0.38, "rev-vdW-DF2": 0.32, "RPBE": 0.87, "ωB97M-V on a cluster": 0.42}, {"member": "Me₂NNH₂", "note": "Its own record lists a doubt.", "r²SCAN+rVV10": 0.09, "HSE06-D3(BJ)": 0.23, "rev-vdW-DF2": 0.21, "RPBE": 0.78, "ωB97M-V on a cluster": 0.31}, {"member": "N₂H₄", "note": "Its value was withheld."}, {"member": "glycol", "r²SCAN+rVV10": -0.13, "HSE06-D3(BJ)": 0.09, "rev-vdW-DF2": 0.03, "RPBE": 0.82, "ωB97M-V on a cluster": 0.16}, {"member": "iPrOH", "r²SCAN+rVV10": 0.08, "HSE06-D3(BJ)": 0.27, "rev-vdW-DF2": 0.23, "RPBE": 0.98, "ωB97M-V on a cluster": 0.29}, {"member": "tBuOH", "r²SCAN+rVV10": 0.13, "HSE06-D3(BJ)": 0.31, "rev-vdW-DF2": 0.28, "RPBE": 1.12, "ωB97M-V on a cluster": 0.33}], "agreement": {"margin": 0.03, "all methods but RPBE and ωB97M-V on a cluster and CCSD(T) on a cluster": {"on_each_member's_sign": {"agree": 9, "disagree": 3}, "on_each_pair's_order": {"agree": 55, "disagree": 3, "too_close_to_tell": 8}}, "all methods": {"on_each_member's_sign": {"agree": 8, "disagree": 4}, "on_each_pair's_order": {"agree": 43, "disagree": 12, "too_close_to_tell": 11}}, "HSE06-D3(BJ) against r²SCAN+rVV10": {"on_each_member's_sign": {"agree": 9, "disagree": 3}, "on_each_pair's_order": {"agree": 56, "disagree": 3, "too_close_to_tell": 7}, "mean_difference": 0.128, "mean_absolute_difference_as_percent_of_the_mean_size": 45.0, "mean_absolute_difference_in_changes_between_members_as_percent_of_their_mean_size": 22.1}, "rev-vdW-DF2 against r²SCAN+rVV10": {"on_each_member's_sign": {"agree": 9, "disagree": 2, "too_close_to_tell": 1}, "on_each_pair's_order": {"agree": 59, "disagree": 0, "too_close_to_tell": 7}, "mean_difference": 0.116, "mean_absolute_difference_as_percent_of_the_mean_size": 38.8, "mean_absolute_difference_in_changes_between_members_as_percent_of_their_mean_size": 7.6}, "RPBE against r²SCAN+rVV10": {"on_each_member's_sign": {"agree": 8, "disagree": 4}, "on_each_pair's_order": {"agree": 46, "disagree": 12, "too_close_to_tell": 8}, "mean_difference": 0.639, "mean_absolute_difference_as_percent_of_the_mean_size": 214.2, "mean_absolute_difference_in_changes_between_members_as_percent_of_their_mean_size": 58.3}, "ωB97M-V on a cluster against r²SCAN+rVV10": {"on_each_member's_sign": {"agree": 8, "disagree": 2, "too_close_to_tell": 1}, "on_each_pair's_order": {"agree": 48, "disagree": 0, "too_close_to_tell": 7}, "mean_difference": 0.212, "mean_absolute_difference_as_percent_of_the_mean_size": 66.6, "mean_absolute_difference_in_changes_between_members_as_percent_of_their_mean_size": 7.6}, "CCSD(T) on a cluster against r²SCAN+rVV10": {"on_each_member's_sign": {"agree": 5, "disagree": 0}, "on_each_pair's_order": {"agree": 10, "disagree": 0}, "mean_difference": 0.27, "mean_absolute_difference_as_percent_of_the_mean_size": 47.5, "mean_absolute_difference_in_changes_between_members_as_percent_of_their_mean_size": 3.9}}}, {"quantity": "the adsorption energy, in eV", "methods_and_checks": [{"for": ["AcOH", "HCOOH", "H₂", "H₂S", "H₂Se", "MeNH₂", "MeOH", "Me₂NNH₂", "N₂H₄", "glycol", "iPrOH", "tBuOH"], "about": "Plane-wave PAW DFT on slabs in VASP 6.6.1, with no zero-point terms. A learned potential proposed the structures, r²SCAN+rVV10 converged them, and any other method is a single point on those. This sort of step missed our check against measurements. Against 4 measured apparent activation energies, of silanes with silica's OH and of water with Al–CH₃, with zero-point terms added, r²SCAN+rVV10 was off by 0.27 eV on average (31% of their mean size), and too low in 2. On the same structures the error was 0.26 eV (30%) in HSE06-D3(BJ), 0.28 eV (33%) in rev-vdW-DF2, 0.48 eV (56%) in RPBE. Of 5 differences over 0.3 eV between those cases, r²SCAN+rVV10 had the right sign in 3, and was off by 0.45 eV (55%) on average. One reference was measured in supercritical CO₂, and one is our slope through two measured rates. No barrier of a metal precursor, or on a nitride, was checked. As a rough test of energies, one molecule's ligand exchanges in r²SCAN+rVV10 released this share of a whole cycle's measured heat, which includes the film's condensation: 72% for Al₂O₃. These checks, and any counts of repeated searches, are from calculations in our DFT code, another code. On our DFT code's structures for 81 cases, VASP's barriers and energies differed from that code's by a mean 0.016 eV in r²SCAN+rVV10 (1.4% of their mean size), by 0.009 eV or less in HSE06-D3(BJ) and RPBE (under 1%), and by 0.031 eV in rev-vdW-DF2 (3%). In the 38 quickest of 64 cases that were repeated whole, r²SCAN+rVV10's values differed by a median 0.013 eV (1%). But three of those searches ended with another path or site, and had values up to fourfold, or 1.5 eV, apart. RPBE has no dispersion term, so can put a state that dispersion binds, as it does a large adsorbed molecule, far too high. The methods' agreement is therefore also counted without it. A value “on a cluster” is a hybrid's on the slab, corrected to the named method on a cluster that is cut from it, and so isn't independent of that hybrid's."}, {"for": ["H₂O₂"], "about": "Plane-wave PAW DFT on slabs in VASP 6.6.1, with no zero-point terms. A learned potential proposed the structures, r²SCAN+rVV10 converged them, and any other method is a single point on those. This sort of step missed our check against measurements. Against 4 measured apparent activation energies, of silanes with silica's OH and of water with Al–CH₃, with zero-point terms added, r²SCAN+rVV10 was off by 0.27 eV on average (31% of their mean size), and too low in 2. On the same structures the error was 0.26 eV (30%) in HSE06-D3(BJ), 0.28 eV (33%) in rev-vdW-DF2, 0.48 eV (56%) in RPBE. Of 5 differences over 0.3 eV between those cases, r²SCAN+rVV10 had the right sign in 3, and was off by 0.45 eV (55%) on average. One reference was measured in supercritical CO₂, and one is our slope through two measured rates. No barrier of a metal precursor, or on a nitride, was checked. As a rough test of energies, one molecule's ligand exchanges in r²SCAN+rVV10 released this share of a whole cycle's measured heat, which includes the film's condensation: 72% for Al₂O₃. These checks, and any counts of repeated searches, are from calculations in our DFT code, another code. On our DFT code's structures for 81 cases, VASP's barriers and energies differed from that code's by a mean 0.016 eV in r²SCAN+rVV10 (1.4% of their mean size), by 0.009 eV or less in HSE06-D3(BJ) and RPBE (under 1%), and by 0.031 eV in rev-vdW-DF2 (3%). In the 38 quickest of 64 cases that were repeated whole, r²SCAN+rVV10's values differed by a median 0.013 eV (1%). But three of those searches ended with another path or site, and had values up to fourfold, or 1.5 eV, apart. RPBE has no dispersion term, so can put a state that dispersion binds, as it does a large adsorbed molecule, far too high. The methods' agreement is therefore also counted without it."}], "members": [{"member": "AcOH", "r²SCAN+rVV10": -1.14, "HSE06-D3(BJ)": -1.06, "rev-vdW-DF2": -0.98, "RPBE": -0.47, "ωB97M-V on a cluster": -1.05}, {"member": "HCOOH", "r²SCAN+rVV10": -1.09, "HSE06-D3(BJ)": -0.99, "rev-vdW-DF2": -0.93, "RPBE": -0.45, "ωB97M-V on a cluster": -0.97}, {"member": "H₂", "r²SCAN+rVV10": -0.07, "CCSD(T) on a cluster": -0.06, "HSE06-D3(BJ)": -0.07, "rev-vdW-DF2": -0.05, "RPBE": 0.01, "ωB97M-V on a cluster": -0.07}, {"member": "H₂O₂", "r²SCAN+rVV10": -0.94, "HSE06-D3(BJ)": -0.81, "rev-vdW-DF2": -0.79, "RPBE": -0.34}, {"member": "H₂S", "r²SCAN+rVV10": -0.45, "CCSD(T) on a cluster": -0.43, "HSE06-D3(BJ)": -0.46, "rev-vdW-DF2": -0.41, "RPBE": -0.07, "ωB97M-V on a cluster": -0.43}, {"member": "H₂Se", "r²SCAN+rVV10": -0.42, "CCSD(T) on a cluster": -0.43, "HSE06-D3(BJ)": -0.5, "rev-vdW-DF2": -0.41, "RPBE": -0.09, "ωB97M-V on a cluster": -0.43}, {"member": "MeNH₂", "note": "In its adsorbed state a bond of the surface's own has already changed.", "r²SCAN+rVV10": -1.05, "CCSD(T) on a cluster": -1.07, "HSE06-D3(BJ)": -1.07, "rev-vdW-DF2": -0.99, "RPBE": -0.61, "ωB97M-V on a cluster": -1.04}, {"member": "MeOH", "r²SCAN+rVV10": -0.93, "CCSD(T) on a cluster": -0.86, "HSE06-D3(BJ)": -0.89, "rev-vdW-DF2": -0.83, "RPBE": -0.36, "ωB97M-V on a cluster": -0.85}, {"member": "Me₂NNH₂", "note": "Its own record lists a doubt. In its adsorbed state a bond of the surface's own has already changed.", "r²SCAN+rVV10": -1.14, "HSE06-D3(BJ)": -1.16, "rev-vdW-DF2": -1.08, "RPBE": -0.49, "ωB97M-V on a cluster": -1.14}, {"member": "N₂H₄", "note": "Its own record lists a doubt. In its adsorbed state a bond of the surface's own has already changed.", "r²SCAN+rVV10": -1.04, "CCSD(T) on a cluster": -1.03, "HSE06-D3(BJ)": -1.02, "rev-vdW-DF2": -0.95, "RPBE": -0.55, "ωB97M-V on a cluster": -0.99}, {"member": "glycol", "note": "In its adsorbed state a bond of the surface's own has already changed.", "r²SCAN+rVV10": -1.2, "HSE06-D3(BJ)": -1.14, "rev-vdW-DF2": -1.11, "RPBE": -0.54, "ωB97M-V on a cluster": -1.12}, {"member": "iPrOH", "r²SCAN+rVV10": -1.04, "HSE06-D3(BJ)": -1.02, "rev-vdW-DF2": -0.93, "RPBE": -0.27, "ωB97M-V on a cluster": -0.99}, {"member": "tBuOH", "r²SCAN+rVV10": -1.08, "HSE06-D3(BJ)": -1.06, "rev-vdW-DF2": -0.96, "RPBE": -0.23, "ωB97M-V on a cluster": -1.03}], "agreement": {"margin": 0.03, "all methods but RPBE and ωB97M-V on a cluster and CCSD(T) on a cluster": {"on_each_member's_sign": {"agree": 13, "disagree": 0}, "on_each_pair's_order": {"agree": 61, "disagree": 1, "too_close_to_tell": 16}}, "all methods": {"on_each_member's_sign": {"agree": 12, "disagree": 0, "too_close_to_tell": 1}, "on_each_pair's_order": {"agree": 52, "disagree": 14, "too_close_to_tell": 12}}, "HSE06-D3(BJ) against r²SCAN+rVV10": {"on_each_member's_sign": {"agree": 13, "disagree": 0}, "on_each_pair's_order": {"agree": 64, "disagree": 1, "too_close_to_tell": 13}, "mean_difference": 0.0262, "mean_absolute_difference_as_percent_of_the_mean_size": 5.2, "mean_absolute_difference_in_changes_between_members_as_percent_of_their_mean_size": 18.3}, "rev-vdW-DF2 against r²SCAN+rVV10": {"on_each_member's_sign": {"agree": 13, "disagree": 0}, "on_each_pair's_order": {"agree": 61, "disagree": 1, "too_close_to_tell": 16}, "mean_difference": 0.09, "mean_absolute_difference_as_percent_of_the_mean_size": 10.1, "mean_absolute_difference_in_changes_between_members_as_percent_of_their_mean_size": 16.8}, "RPBE against r²SCAN+rVV10": {"on_each_member's_sign": {"agree": 12, "disagree": 0, "too_close_to_tell": 1}, "on_each_pair's_order": {"agree": 55, "disagree": 13, "too_close_to_tell": 10}, "mean_difference": 0.548, "mean_absolute_difference_as_percent_of_the_mean_size": 61.5, "mean_absolute_difference_in_changes_between_members_as_percent_of_their_mean_size": 64.9}, "ωB97M-V on a cluster against r²SCAN+rVV10": {"on_each_member's_sign": {"agree": 12, "disagree": 0}, "on_each_pair's_order": {"agree": 53, "disagree": 1, "too_close_to_tell": 12}, "mean_difference": 0.045, "mean_absolute_difference_as_percent_of_the_mean_size": 5.3, "mean_absolute_difference_in_changes_between_members_as_percent_of_their_mean_size": 13.1}, "CCSD(T) on a cluster against r²SCAN+rVV10": {"on_each_member's_sign": {"agree": 6, "disagree": 0}, "on_each_pair's_order": {"agree": 13, "disagree": 0, "too_close_to_tell": 2}, "mean_difference": 0.0133, "mean_absolute_difference_as_percent_of_the_mean_size": 3.5, "mean_absolute_difference_in_changes_between_members_as_percent_of_their_mean_size": 7.5}}}, {"quantity": "the reaction energy, in eV", "methods_and_checks": [{"for": ["AcOH", "HCOOH", "H₂", "H₂S", "H₂Se", "MeNH₂", "MeOH", "Me₂NNH₂", "N₂H₄", "glycol", "iPrOH", "tBuOH"], "about": "Plane-wave PAW DFT on slabs in VASP 6.6.1, with no zero-point terms. A learned potential proposed the structures, r²SCAN+rVV10 converged them, and any other method is a single point on those. This sort of step missed our check against measurements. Against 4 measured apparent activation energies, of silanes with silica's OH and of water with Al–CH₃, with zero-point terms added, r²SCAN+rVV10 was off by 0.27 eV on average (31% of their mean size), and too low in 2. On the same structures the error was 0.26 eV (30%) in HSE06-D3(BJ), 0.28 eV (33%) in rev-vdW-DF2, 0.48 eV (56%) in RPBE. Of 5 differences over 0.3 eV between those cases, r²SCAN+rVV10 had the right sign in 3, and was off by 0.45 eV (55%) on average. One reference was measured in supercritical CO₂, and one is our slope through two measured rates. No barrier of a metal precursor, or on a nitride, was checked. As a rough test of energies, one molecule's ligand exchanges in r²SCAN+rVV10 released this share of a whole cycle's measured heat, which includes the film's condensation: 72% for Al₂O₃. These checks, and any counts of repeated searches, are from calculations in our DFT code, another code. On our DFT code's structures for 81 cases, VASP's barriers and energies differed from that code's by a mean 0.016 eV in r²SCAN+rVV10 (1.4% of their mean size), by 0.009 eV or less in HSE06-D3(BJ) and RPBE (under 1%), and by 0.031 eV in rev-vdW-DF2 (3%). In the 38 quickest of 64 cases that were repeated whole, r²SCAN+rVV10's values differed by a median 0.013 eV (1%). But three of those searches ended with another path or site, and had values up to fourfold, or 1.5 eV, apart. RPBE has no dispersion term, so can put a state that dispersion binds, as it does a large adsorbed molecule, far too high. The methods' agreement is therefore also counted without it. A value “on a cluster” is a hybrid's on the slab, corrected to the named method on a cluster that is cut from it, and so isn't independent of that hybrid's."}, {"for": ["H₂O₂"], "about": "Plane-wave PAW DFT on slabs in VASP 6.6.1, with no zero-point terms. A learned potential proposed the structures, r²SCAN+rVV10 converged them, and any other method is a single point on those. This sort of step missed our check against measurements. Against 4 measured apparent activation energies, of silanes with silica's OH and of water with Al–CH₃, with zero-point terms added, r²SCAN+rVV10 was off by 0.27 eV on average (31% of their mean size), and too low in 2. On the same structures the error was 0.26 eV (30%) in HSE06-D3(BJ), 0.28 eV (33%) in rev-vdW-DF2, 0.48 eV (56%) in RPBE. Of 5 differences over 0.3 eV between those cases, r²SCAN+rVV10 had the right sign in 3, and was off by 0.45 eV (55%) on average. One reference was measured in supercritical CO₂, and one is our slope through two measured rates. No barrier of a metal precursor, or on a nitride, was checked. As a rough test of energies, one molecule's ligand exchanges in r²SCAN+rVV10 released this share of a whole cycle's measured heat, which includes the film's condensation: 72% for Al₂O₃. These checks, and any counts of repeated searches, are from calculations in our DFT code, another code. On our DFT code's structures for 81 cases, VASP's barriers and energies differed from that code's by a mean 0.016 eV in r²SCAN+rVV10 (1.4% of their mean size), by 0.009 eV or less in HSE06-D3(BJ) and RPBE (under 1%), and by 0.031 eV in rev-vdW-DF2 (3%). In the 38 quickest of 64 cases that were repeated whole, r²SCAN+rVV10's values differed by a median 0.013 eV (1%). But three of those searches ended with another path or site, and had values up to fourfold, or 1.5 eV, apart. RPBE has no dispersion term, so can put a state that dispersion binds, as it does a large adsorbed molecule, far too high. The methods' agreement is therefore also counted without it."}], "members": [{"member": "AcOH", "r²SCAN+rVV10": -1.59, "HSE06-D3(BJ)": -1.47, "rev-vdW-DF2": -1.43, "RPBE": -1.28}, {"member": "HCOOH", "r²SCAN+rVV10": -1.46, "HSE06-D3(BJ)": -1.3, "rev-vdW-DF2": -1.27, "RPBE": -1.24, "ωB97M-V on a cluster": -1.39}, {"member": "H₂", "r²SCAN+rVV10": -0.38, "CCSD(T) on a cluster": -0.35, "HSE06-D3(BJ)": -0.41, "rev-vdW-DF2": -0.32, "RPBE": -0.53, "ωB97M-V on a cluster": -0.4}, {"member": "H₂O₂", "r²SCAN+rVV10": -1.04, "HSE06-D3(BJ)": -0.86, "rev-vdW-DF2": -0.92, "RPBE": -0.86}, {"member": "H₂S", "r²SCAN+rVV10": -1.34, "HSE06-D3(BJ)": -1.35, "rev-vdW-DF2": -1.24, "RPBE": -1.26}, {"member": "H₂Se", "r²SCAN+rVV10": -1.54, "HSE06-D3(BJ)": -1.58, "rev-vdW-DF2": -1.44, "RPBE": -1.44}, {"member": "MeNH₂", "r²SCAN+rVV10": -0.68, "HSE06-D3(BJ)": -0.59, "rev-vdW-DF2": -0.62, "RPBE": -0.42}, {"member": "MeOH", "r²SCAN+rVV10": -0.99, "CCSD(T) on a cluster": -0.96, "HSE06-D3(BJ)": -0.9, "rev-vdW-DF2": -0.92, "RPBE": -0.86, "ωB97M-V on a cluster": -0.9}, {"member": "Me₂NNH₂", "note": "Its own record lists a doubt.", "r²SCAN+rVV10": -0.82, "HSE06-D3(BJ)": -0.71, "rev-vdW-DF2": -0.74, "RPBE": -0.19, "ωB97M-V on a cluster": -0.71}, {"member": "N₂H₄", "note": "Its own record lists a doubt.", "r²SCAN+rVV10": -0.68, "HSE06-D3(BJ)": -0.58, "rev-vdW-DF2": -0.62, "RPBE": -0.54}, {"member": "glycol", "r²SCAN+rVV10": -1.49, "HSE06-D3(BJ)": -1.33, "rev-vdW-DF2": -1.33, "RPBE": -1.02}, {"member": "iPrOH", "r²SCAN+rVV10": -1.14, "HSE06-D3(BJ)": -1.04, "rev-vdW-DF2": -1.04, "RPBE": -0.74, "ωB97M-V on a cluster": -1.05}, {"member": "tBuOH", "r²SCAN+rVV10": -1.14, "HSE06-D3(BJ)": -1.04, "rev-vdW-DF2": -1.04, "RPBE": -0.7, "ωB97M-V on a cluster": -1.06}], "agreement": {"margin": 0.03, "all methods but RPBE and ωB97M-V on a cluster and CCSD(T) on a cluster": {"on_each_member's_sign": {"agree": 13, "disagree": 0}, "on_each_pair's_order": {"agree": 71, "disagree": 3, "too_close_to_tell": 4}}, "all methods": {"on_each_member's_sign": {"agree": 13, "disagree": 0}, "on_each_pair's_order": {"agree": 61, "disagree": 13, "too_close_to_tell": 4}}, "HSE06-D3(BJ) against r²SCAN+rVV10": {"on_each_member's_sign": {"agree": 13, "disagree": 0}, "on_each_pair's_order": {"agree": 71, "disagree": 3, "too_close_to_tell": 4}, "mean_difference": 0.0869, "mean_absolute_difference_as_percent_of_the_mean_size": 9.0, "mean_absolute_difference_in_changes_between_members_as_percent_of_their_mean_size": 17.6}, "rev-vdW-DF2 against r²SCAN+rVV10": {"on_each_member's_sign": {"agree": 13, "disagree": 0}, "on_each_pair's_order": {"agree": 72, "disagree": 0, "too_close_to_tell": 6}, "mean_difference": 0.105, "mean_absolute_difference_as_percent_of_the_mean_size": 9.5, "mean_absolute_difference_in_changes_between_members_as_percent_of_their_mean_size": 10.7}, "RPBE against r²SCAN+rVV10": {"on_each_member's_sign": {"agree": 13, "disagree": 0}, "on_each_pair's_order": {"agree": 61, "disagree": 10, "too_close_to_tell": 7}, "mean_difference": 0.247, "mean_absolute_difference_as_percent_of_the_mean_size": 24.6, "mean_absolute_difference_in_changes_between_members_as_percent_of_their_mean_size": 52.6}, "ωB97M-V on a cluster against r²SCAN+rVV10": {"on_each_member's_sign": {"agree": 6, "disagree": 0}, "on_each_pair's_order": {"agree": 14, "disagree": 0, "too_close_to_tell": 1}, "mean_difference": 0.07, "mean_absolute_difference_as_percent_of_the_mean_size": 7.8, "mean_absolute_difference_in_changes_between_members_as_percent_of_their_mean_size": 11.1}, "CCSD(T) on a cluster against r²SCAN+rVV10": {"on_each_member's_sign": {"agree": 2, "disagree": 0}, "on_each_pair's_order": {"agree": 1, "disagree": 0}, "mean_difference": 0.03, "mean_absolute_difference_as_percent_of_the_mean_size": 4.4, "mean_absolute_difference_in_changes_between_members_as_percent_of_their_mean_size": 0.0}}}]}